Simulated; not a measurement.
{"formula": "FeSb2F8", "space_group": "P-1", "property": "band gap", "method": {"name": "HSE06, without phonons or spin–orbit coupling, but for the values that name the coupling", "program": "dft", "known_error": "In our tests on 44 magnetic insulators of 3d metals, HSE06 missed the measured gap, mostly an edge of absorption, by 0.7 eV on average, and was usually too wide."}, "notes": ["Whether the gap is direct is judged in the zone of the magnetic cell, which is twice as large as the crystal's primitive cell and folds its bands.", "Excitations within a partly filled d shell can absorb light far below this gap.", "That is with the moments along c, and is only an estimate, since a magnet's band edges may be other states in the two methods.", "The remaining notes are on the crystal's structure and ground state.", "r²SCAN+U+rVV10 can choose the wrong magnetic order, or give one to a crystal that really has none.", "With a U, an order of the d orbitals can distort a crystal far more than it really does."], "values": {"band_gap_eV": 3.92, "gap_type": "indirect", "least_direct_gap_eV": 3.97, "band_gap_with_spin_orbit_eV": 3.88, "sizes_of_the_largest_moments_within_atomic_spheres_μB": {"Fe": 3.45}}, "structure": {"cell": {"a": 5.102, "b": 5.735, "c": 5.905, "alpha": 73.57, "beta": 74.88, "gamma": 77.75}, "sites": [["Fe", "1a", 0, 0, 0], ["Sb", "2i", 0.314, 0.34, 0.3344], ["F", "2i", 0.0926, 0.6309, 0.5861], ["F", "2i", 0.2233, 0.6396, 0.0537], ["F", "2i", 0.2405, 0.0575, 0.6688], ["F", "2i", 0.2762, 0.1209, 0.1432]], "relaxed_in": "r²SCAN+U+rVV10 (U = 2.5 eV on Fe)", "starting_structure": "a calculated one from the Alexandria database"}, "ground_state": {"method": "r²SCAN+U+rVV10", "program": "dft", "energy_above_hull_meV_per_atom": 24, "band_gap_eV": 3.36, "band_gap_with_spin_orbit_eV": 3.31, "magnetic_order": "antiferromagnetic"}, "notes_on_the_results": {"notes": ["The gap with spin–orbit coupling is HSE06's, less the 0.04 eV that the coupling takes from the gap in r²SCAN+U+rVV10 on this structure.", "The remaining notes are on the crystal's structure and ground state.", "The crystal's relaxation began in space group C2/m with 11 atoms in the primitive cell, and didn't keep that symmetry."]}, "run_times": {"this_property": ["HSE06 single point with band energies (22 atoms, 24 k-points, bands at 5 k-points, spin-polarised): 75 s on 16 vCPUs (AMD EPYC)."]}}